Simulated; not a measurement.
{"formula": "Cs2PdI2Br4", "space_group": "I4/mmm", "property": "Seebeck coefficient against doping and temperature", "of": {"carriers": "electrons"}, "method": {"name": "Boltzmann equation at a constant relaxation time, on r²SCAN's bands with spin–orbit coupling and without rVV10", "program": "The DFT code and BoltzTraP2 26.3.1", "known_error": "In our tests on 18 doped crystals with gaps under 1 eV in r²SCAN, it missed 76 measured coefficients by 24 μV/K in the median, and nine in ten by under 100."}, "notes": ["The undoped values hang on the gap, and the coefficient above all on the assumption that electrons and holes have the same relaxation time. At 300 K they hold only for a perfect crystal, since a real one's defects can outnumber so few carriers.", "Each mass is that of one parabolic band with as many electrons and the same conductivity or Seebeck coefficient. Those are of the electrons alone, and count the undoped crystal's own among them.", "While one sign of carrier conducts, the coefficient depends on how the relaxation time changes with energy, and not on its length. The second set of values has scattering in proportion to the density of states, which in doped crystals missed measurements by more, nearly always falling short, and sometimes had the wrong sign.", "Doping only moves the Fermi level in the static crystal's bands, which is crude at 10²¹ per cm³. Phonon drag and polarons are left out, and whether the crystal can be so doped or so heated isn't calculated.", "The remaining notes are on the crystal's structure and ground state.", "With spin–orbit coupling a gap in r²SCAN+rVV10 is usually too narrow, so it needn't be nearer the real one than the gap without."], "caution": "Some of these results are doubtful; see the notes after them.", "structure": {"cell": {"a": 8.414, "c": 8.889}, "sites": [["Cs", "4d", 0, 0.5, 0.25], ["Pd", "2a", 0, 0, 0], ["I", "4e", 0, 0, 0.3382], ["Br", "8h", 0.2066, 0.2066, 0]], "relaxed_in": "r²SCAN+rVV10", "starting_structure": "a measured one from the Crystallography Open Database"}, "values": {"net_doping_per_cm3": [1e+18, 1e+19, 1e+20, 1e+21], "seebeck_coefficient_microvolt_per_K": {"300 K": [-424, -235, -99, -24], "600 K": [-446, -348, -178, -43], "900 K": [-319, -337, -225, -57]}, "seebeck_coefficient_with_scattering_by_density_of_states_microvolt_per_K": {"300 K": [-360, -171, -37, -31], "600 K": [-403, -262, -98, -51], "900 K": [-309, -286, -154, -58]}, "seebeck_coefficient_by_axis_microvolt_per_K": {"a": {"300 K": [-406, -216, -72, 26], "600 K": [-92, -292, -128, 26], "900 K": [132, -28, -155, -12]}, "c": {"300 K": [-426, -236, -101, -24], "600 K": [-478, -351, -181, -44], "900 K": [-366, -359, -228, -58]}}, "conductivity_over_relaxation_time_1e18_per_ohm_m_s": {"300 K": [0.14, 1.4, 12, 88], "600 K": [0.2, 1.2, 11, 84], "900 K": [1.2, 1.7, 11, 80]}, "conductivity_over_relaxation_time_by_axis_1e18_per_ohm_m_s": {"a": {"300 K": [0.016, 0.15, 1.1, 2.1], "600 K": [0.026, 0.11, 0.83, 1.9], "900 K": [0.16, 0.17, 0.64, 1.9]}, "c": {"300 K": [0.39, 3.8, 35, 260], "600 K": [0.56, 3.5, 33, 250], "900 K": [3.1, 4.9, 30, 230]}}, "undoped_seebeck_coefficient_microvolt_per_K": {"300 K": -646, "600 K": -397, "900 K": -313}, "undoped_seebeck_coefficient_with_scattering_by_density_of_states_microvolt_per_K": {"300 K": -757, "600 K": -420, "900 K": -310}, "undoped_seebeck_coefficient_by_axis_microvolt_per_K": {"a": {"300 K": 143, "600 K": 146, "900 K": 150}, "c": {"300 K": -778, "600 K": -472, "900 K": -364}}, "undoped_conductivity_over_relaxation_time_1e18_per_ohm_m_s": {"300 K": 0.00058, "600 K": 0.13, "900 K": 1.1}, "undoped_conductivity_over_relaxation_time_by_axis_1e18_per_ohm_m_s": {"a": {"300 K": 0.00013, "600 K": 0.024, "900 K": 0.17}, "c": {"300 K": 0.0015, "600 K": 0.35, "900 K": 3.0}}, "undoped_carriers_of_each_sign_per_cm3": {"300 K": 3600000000000000.0, "600 K": 9.5e+17, "900 K": 8.9e+18}, "fermi_level_above_the_conduction_band_bottom_eV": {"300 K": [-0.06, 0.01, 0.12, 0.37], "600 K": [-0.16, -0.06, 0.08, 0.37], "900 K": [-0.17, -0.13, 0.04, 0.36]}, "conductivity_mass_in_electron_masses": {"300 K": [0.2, 0.2, 0.23, 0.32], "600 K": [0.23, 0.23, 0.25, 0.33], "900 K": [0.26, 0.26, 0.27, 0.35]}, "seebeck_mass_in_electron_masses": {"300 K": [0.58, 0.6, 0.77, 0.78], "600 K": [0.74, 0.76, 0.86, 0.72], "900 K": [0.83, 0.83, 0.86, 0.65]}, "highest_power_factor_over_relaxation_time_1e10_W_per_m_K2_s": {"300 K": 15, "600 K": 42, "900 K": 63}, "doping_at_that_power_factor_per_cm3": {"300 K": 3e+20, "600 K": 3e+20, "900 K": 3e+20}, "seebeck_coefficient_at_that_power_factor_microvolt_per_K": {"300 K": -66, "600 K": -123, "900 K": -156}, "with_a_coefficient_of_at_least_100_microvolt_per_K": {"highest_power_factor_over_relaxation_time_1e10_W_per_m_K2_s": {"300 K": 12}, "doping_at_that_power_factor_per_cm3": {"300 K": 1e+20}, "seebeck_coefficient_at_that_power_factor_microvolt_per_K": {"300 K": -101}}, "gap_of_these_bands_eV": 0.44}, "ground_state": {"method": "r²SCAN+rVV10", "program": "dft", "energy_above_hull_meV_per_atom": 0, "magnetic_order": "none"}, "notes_on_the_results": {"notes": ["The undoped crystal's own electrons and holes change the coefficient by 10 μV/K or more up to 10¹⁸ per cm³ at 600 K and up to 10¹⁹ at 900 K, and the second set's often at heavier doping and lower temperature too. Those values hang on the gap, and on giving electrons and holes the same relaxation time. r²SCAN usually makes a gap too narrow. HSE06 gives these bands a gap of 1.02 eV.", "The bands have a gap of 0.44 eV, against a gap of 0.65 eV without spin–orbit coupling.", "Within 0.3 eV of their bottom, the conduction bands have minima at the zone-boundary point k = (0, 0, 1) (one valley). Here k is in the reciprocal axes of the conventional cell. Valleys with a barrier of under 15 meV between them count as one. Where two bands cross, the interpolation can make the crossing look like a valley.", "The sums count the calculated bands' states within 1.2 eV of the band edges, with BoltzTraP2's limit on the Fermi function's argument (fd._FD_XMAX) set to 60. For the second set, our script finds the mean squared velocity at each energy in bins of 0.005 meV, on up to eight randomly shifted k-meshes.", "BoltzTraP2 interpolated the bands from 194 k-points that symmetry leaves distinct, and misses further points near the edges by about 1 meV. As a check, the sums were repeated with those further points in the interpolation, with other random shifts. That changes the given tables of Seebeck coefficients and conductivities by 1% or less, with a coefficient's size taken as at least 86 μV/K and at most 500.", "The values without an axis are for grains of all orientations side by side. It can conduct under 5% as well in the plane of a and b as it does at best, so the coefficient there is of little use, and a few carriers of the other sign can set it.", "The highest power factor is sought among the dopings of 10¹⁷ to 10²¹ per cm³ that give the coefficient the carriers' own sign, and leave the Fermi level within 0.5 eV of the gap. At 300 K its coefficient is under 100 μV/K in size, so the carriers' own conduction of heat would leave a poor thermoelectric.", "The remaining notes are on the crystal's structure and ground state.", "In our tests on compounds of Rh, Ir, Pd, Pt or Au with oxygen or a halogen, so narrow a gap in r²SCAN+rVV10 was typically 45 to 65% narrower than HSE06's, which may itself be too wide."]}, "run_times": {"this_property": ["r²SCAN single point, 2 runs (9 atoms): 5 s (3×3×3 k-mesh) and 8 s (5×5×5 k-mesh) on 4 vCPUs (AMD EPYC).", "r²SCAN single point with band energies, 2 runs (9 atoms, 72 k-points): 9 s (bands at 10 k-points) and 20 s (bands at 57 k-points) on 4 vCPUs (AMD EPYC).", "r²SCAN+SOC single point with band energies, 4 runs (9 atoms, 4×4×4 k-mesh): from 14 s (bands at 18 k-points) to 31 s (bands at 89 k-points) on 16 vCPUs (AMD EPYC), summing to 92 s.", "BoltzTraP2, band interpolation and Boltzmann transport, 2 runs (9 atoms, 8 bands): 11 s (226 irreducible k-points) and 13 s (194 irreducible k-points) on 4 vCPUs (AMD EPYC).", "BoltzTraP2, band interpolation and search for valleys (9 atoms, 8 bands, 194 irreducible k-points): 5 s on 4 vCPUs (AMD EPYC).", "Together these used 29 vCPU-minutes."]}}